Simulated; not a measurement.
{"formula": "BaCuScTe2Se", "space_group": "Cmcm", "property": "point defect", "of": {"defect": "Cr on Sc's site"}, "method": {"name": "HSE06 supercell at one k-point, with the atoms held where r²SCAN+rVV10 left them after a search in PBEsol, and corrected for its size", "program": "VASP 6.6.1, with our DFT code for the band gap and the permittivities, our DFT code for the step to the valence-band top, and pydefect 0.10.1 for the correction", "known_error": "Twelve levels of V to Ni in five semiconductors, none an oxide or halide, lay 0.2 eV too near the valence band on average and up to 0.75. Any check of this hybrid's levels against measurement, here or in the notes, used r²SCAN's step from the supercell's highest filled level to the valence-band top. None was repeated with the hybrid's own step, which is used here. That step is calculated in our DFT code, and is taken to be the same in VASP."}, "notes": ["Charges from +3 to −1 were calculated, in a supercell of 48 atoms whose images lie 9.6 Å apart. There, at one mean-value k-point, away from Γ, VASP relaxed 29 defect structures with PBEsol, and then, with r²SCAN+rVV10, the best at each charge that the defect held. A relaxation stops, often at its first step in the second functional, once it is predicted to gain under 4 meV more in the first or 8 meV in the second, and that gain is counted. One that runs out of steps may have up to 50 meV left. The size correction (after Kumagai and Oba) uses a static permittivity of 15 to 25 by axis.", "Where Cr has a partly filled d or f shell, its levels are less sure, since its structures and spins come from semilocal functionals, and a hybrid too can misplace such a shell.", "Only the nearest neighbours are listed, so longer bonds may be left out.", "The remaining notes are on the crystal's structure and ground state.", "r²SCAN+rVV10 puts Cu's and Ag's filled d levels too high, so such a compound's gap is typically 0.6 to 1.1 eV too narrow, and can close.", "With spin–orbit coupling a gap in r²SCAN+rVV10 is usually too narrow, so it needn't be nearer the real one than the gap without."], "values": {"host_band_gap_eV": 1.01, "stable_charges": [0, -1], "transition_levels": [{"charges": "0/-1", "above_valence_band_eV": 0.45, "below_conduction_band_eV": 0.56}]}, "structure": {"cell": {"a": 4.225, "b": 14.522, "c": 10.556}, "sites": [["Ba", "4c", 0, 0.2656, 0.25], ["Cu", "4c", 0, 0.5277, 0.25], ["Sc", "4a", 0, 0, 0], ["Te", "8f", 0, 0.3652, 0.5535], ["Se", "4c", 0, 0.9393, 0.25]], "relaxed_in": "r²SCAN+rVV10", "starting_structure": "a calculated one from the Open Quantum Materials Database"}, "ground_state": {"method": "r²SCAN+rVV10", "program": "our DFT code", "energy_above_hull_meV_per_atom": 4, "magnetic_order": "none"}, "notes_on_the_results": {"notes": ["VASP then ran HSE06 on four of the defect's structures and on the perfect cell, with the atoms held. Those are the states that were stable in r²SCAN or might become so, with any other spin that lay lowest in PBEsol but that neither of the two could hold, and the hybrid hasn't tested any other charge. The valence-band top is the perfect cell's highest level, moved by HSE06's own step from its k-point to the true top, and the gap of 1.0 eV is HSE06's by our DFT code. These values leave out spin–orbit coupling, which narrows the ground state's gap by 0.14 eV. The step from the perfect cell's highest filled level to the valence-band top is 0.36 eV, by two HSE06 runs in our DFT code on r²SCAN+rVV10's structures: the perfect supercell at its one k-point, and the crystal's own cell on a k-mesh. Having only one k-point shifts that level, usually downwards through the exact exchange, and counting the step from it cancels that error.", "As the Fermi level rises through the gap, the defect's charge goes from 0 to −1. (0/−1) lies 0.45 eV above the valence-band top and 0.56 eV below the conduction-band bottom. No positive state was found to be stable in the gap.", "Counting from the valence-band top, the study from r²SCAN+rVV10's energies, in the same gap, has (0/−1) at 0.77 eV.", "At a charge of 0, with three unpaired electrons and 88% of the atoms' spin on one Cr, it has 2 Se at 2.68 Å and 4 Te at 2.83 Å, where Sc had 2 Se at 2.78 Å and 4 Te at 2.93 Å. At a charge of −1, with four unpaired electrons and 94% of the atoms' spin on one Cr, it has 4 Te at 2.86 Å, 2 Se at 2.88 Å and 4 Cu at 3.46 Å, where Sc had 2 Se at 2.78 Å, 4 Te at 2.93 Å and 4 Cu at 3.40 Å.", "In HSE06 some of the charge is in a band at a charge of +3 and +1, so those are left out."]}, "run_times": {"this_property": ["Our DFT code, r²SCAN single point, 2 runs (12 atoms): 16 s (48 k-points) and 30 s (144 k-points) on 4 vCPUs (AMD EPYC).", "Our DFT code, r²SCAN single point with band energies (12 atoms, 96 k-points, bands at 99 k-points): 16 s on 16 vCPUs (AMD EPYC).", "Our DFT code, r²SCAN single point with band energies (12 atoms, 96 k-points, bands at 8 k-points): 22 s on 4 vCPUs (AMD EPYC).", "Our DFT code, HSE06 single point with band energies (12 atoms, 81 k-points, bands at 1 k-point): 3.4 min on 16 vCPUs (AMD EPYC).", "Our DFT code, HSE06 single point (12 atoms, 81 k-points): 3.7 min on 16 vCPUs (AMD EPYC).", "Our DFT code, r²SCAN single point with band energies (12 atoms, 81 k-points, bands at 4 k-points): 14 s on 4 vCPUs (Intel Xeon).", "Our DFT code, r²SCAN DFPT Γ-point phonons, permittivity and Born charges with their ground state (12 atoms, 96 k-points, 324-point k-mesh for the density and further k-points of its own for the field's response): 3.1 min on 16 vCPUs (AMD EPYC).", "pydefect, finite-size charge corrections, 32 runs: 2 to 4 s each on 4 vCPUs (AMD EPYC), summing to 81 s.", "Our DFT code, HSE06 single point of the perfect supercell for the step to the valence-band top (48 atoms, 1 k-point): 83 s on 16 vCPUs (Intel Xeon).", "Our DFT code, HSE06 single point with band edges for the step to the valence-band top (12 atoms, 72 k-points): 87 s on 16 vCPUs (Intel Xeon).", "Its runs, timed or not, include those on the perfect crystal, and the semilocal search for the defect's structures."]}}